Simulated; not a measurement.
{"formula": "K3AuGe4", "space_group": "Pmmn", "property": "infrared spectrum", "method": {"name": "r²SCAN, from the harmonic vibrations at Γ and the Born charges", "program": "dft", "known_error": "In our tests of r²SCAN on 200 measured infrared and Raman lines of 41 crystals, half of the frequencies were within 1.6% and nine in ten within 7%, soft ones worst, but no intensity was compared with a measurement."}, "notes": ["By symmetry, the optical modes are 8Ag + 3B1g + 6B2g + 7B3g, seen in Raman spectra alone; 7B1u + 6B2u + 5B3u, seen in infrared spectra alone; and 3Au, seen in neither.", "Only a few kinds of bond are examined in naming a mode's motion, so it may also stretch others.", "The lines are at their harmonic, transverse frequencies. Stability away from Γ wasn't calculated. Intensities are areas, averaged over directions and for a mole of the formula as it's written. A relative one has the largest as 100, and is null where symmetry forbids the line. Brackets give the direction of the field that is absorbed. Only the main shares of the kinetic energy are given.", "The values leave out spin–orbit coupling.", "The remaining notes are on the crystal's structure and ground state.", "In an intermetallic compound, boride, carbide or silicide of a transition metal, the gap in r²SCAN can be too wide as well as too narrow."], "values": {"infrared_active_lines": 18, "strongest_line_cm-1": 109, "its_intensity_km_per_mol": 124, "total_intensity_km_per_mol": 469, "highest_polar_longitudinal_frequency_cm-1": 264, "lines": [{"frequency_cm-1": 26, "symmetry": "B2g", "relative_intensity": null, "raman_active": true, "kinetic_energy": "Au 58%, Ge 33%"}, {"frequency_cm-1": 30, "symmetry": "Ag", "relative_intensity": null, "raman_active": true, "kinetic_energy": "Ge 52%, Au 43%"}, {"frequency_cm-1": 40, "symmetry": "B3g", "relative_intensity": null, "raman_active": true, "kinetic_energy": "K 70%, Ge 15%"}, {"frequency_cm-1": 41, "symmetry": "Au", "relative_intensity": null, "raman_active": false, "kinetic_energy": "Ge 99%"}, {"frequency_cm-1": 45, "symmetry": "B1g", "relative_intensity": null, "raman_active": true, "kinetic_energy": "Ge 99%"}, {"frequency_cm-1": 47, "symmetry": "B2u (∥ b)", "relative_intensity": 34, "raman_active": false, "kinetic_energy": "K 91%"}, {"frequency_cm-1": 49, "symmetry": "B3u (∥ a)", "relative_intensity": 1, "raman_active": false, "kinetic_energy": "Au 51%, K 28%, Ge 21%"}, {"frequency_cm-1": 50, "symmetry": "B3g", "relative_intensity": null, "raman_active": true, "kinetic_energy": "Au 64%, K 31%"}, {"frequency_cm-1": 58, "symmetry": "B2g", "relative_intensity": null, "raman_active": true, "kinetic_energy": "Ge 68%, Au 27%"}, {"frequency_cm-1": 68, "symmetry": "Au", "relative_intensity": null, "raman_active": false, "kinetic_energy": "K 99%"}, {"frequency_cm-1": 70, "symmetry": "B3g", "relative_intensity": null, "raman_active": true, "kinetic_energy": "Ge 79%, K 17%"}, {"frequency_cm-1": 72, "symmetry": "B2u (∥ b)", "relative_intensity": 5, "raman_active": false, "kinetic_energy": "Au 48%, Ge 47%"}, {"frequency_cm-1": 76, "symmetry": "B3u (∥ a)", "relative_intensity": 28, "raman_active": false, "kinetic_energy": "K 59%, Ge 39%"}, {"frequency_cm-1": 77, "symmetry": "B1u (∥ c)", "relative_intensity": 51, "raman_active": false, "kinetic_energy": "K 76%, Au 21%"}, {"frequency_cm-1": 79, "symmetry": "Ag", "relative_intensity": null, "raman_active": true, "kinetic_energy": "K 99%"}, {"frequency_cm-1": 80, "symmetry": "B2u (∥ b)", "relative_intensity": 2, "raman_active": false, "kinetic_energy": "K 86%"}, {"frequency_cm-1": 93, "symmetry": "B3g", "relative_intensity": null, "raman_active": true, "kinetic_energy": "K 82%, Ge 17%"}, {"frequency_cm-1": 97, "symmetry": "B1u (∥ c)", "relative_intensity": 0, "raman_active": false, "kinetic_energy": "K 98%"}, {"frequency_cm-1": 99, "symmetry": "Ag", "relative_intensity": null, "raman_active": true, "kinetic_energy": "K 84%"}, {"frequency_cm-1": 99, "symmetry": "B2g", "relative_intensity": null, "raman_active": true, "kinetic_energy": "K 84%"}, {"frequency_cm-1": 100, "symmetry": "B1g", "relative_intensity": null, "raman_active": true, "kinetic_energy": "K 94%"}, {"frequency_cm-1": 109, "symmetry": "B3u (∥ a)", "relative_intensity": 100, "raman_active": false, "kinetic_energy": "K 70%, Ge 29%"}, {"frequency_cm-1": 114, "symmetry": "B2g", "relative_intensity": null, "raman_active": true, "kinetic_energy": "K 70%, Ge 30%"}, {"frequency_cm-1": 120, "symmetry": "B2g", "relative_intensity": null, "raman_active": true, "kinetic_energy": "Ge 55%, K 31%"}, {"frequency_cm-1": 121, "symmetry": "B3u (∥ a)", "relative_intensity": 0, "raman_active": false, "kinetic_energy": "Ge 63%, K 24%", "motion": "stretches Au–Ge"}, {"frequency_cm-1": 124, "symmetry": "Ag", "relative_intensity": null, "raman_active": true, "kinetic_energy": "K 91%"}, {"frequency_cm-1": 126, "symmetry": "B1u (∥ c)", "relative_intensity": 61, "raman_active": false, "kinetic_energy": "Ge 61%, Au 29%"}, {"frequency_cm-1": 127, "symmetry": "B2u (∥ b)", "relative_intensity": 32, "raman_active": false, "kinetic_energy": "Ge 72%, K 25%", "motion": "stretches Au–Ge"}, {"frequency_cm-1": 128, "symmetry": "B3g", "relative_intensity": null, "raman_active": true, "kinetic_energy": "Ge 70%, K 28%"}, {"frequency_cm-1": 129, "symmetry": "Ag", "relative_intensity": null, "raman_active": true, "kinetic_energy": "Ge 55%, Au 30%, K 16%", "motion": "stretches Au–Ge"}, {"frequency_cm-1": 132, "symmetry": "B3g", "relative_intensity": null, "raman_active": true, "kinetic_energy": "K 71%"}, {"frequency_cm-1": 141, "symmetry": "B2u (∥ b)", "relative_intensity": 57, "raman_active": false, "kinetic_energy": "K 72%, Ge 20%"}, {"frequency_cm-1": 147, "symmetry": "B1u (∥ c)", "relative_intensity": 4, "raman_active": false, "kinetic_energy": "K 93%"}, {"frequency_cm-1": 170, "symmetry": "Au", "relative_intensity": null, "raman_active": false, "kinetic_energy": "Ge 99%", "motion": "stretches Ge–Ge"}, {"frequency_cm-1": 173, "symmetry": "B1g", "relative_intensity": null, "raman_active": true, "kinetic_energy": "Ge 94%", "motion": "stretches Ge–Ge"}, {"frequency_cm-1": 198, "symmetry": "B1u (∥ c)", "relative_intensity": 0, "raman_active": false, "kinetic_energy": "Ge 99%", "motion": "stretches Au–Ge and Ge–Ge"}, {"frequency_cm-1": 199, "symmetry": "Ag", "relative_intensity": null, "raman_active": true, "kinetic_energy": "Ge 97%", "motion": "stretches Au–Ge and Ge–Ge"}, {"frequency_cm-1": 203, "symmetry": "B3u (∥ a)", "relative_intensity": 1, "raman_active": false, "kinetic_energy": "Ge 100%", "motion": "stretches Ge–Ge"}, {"frequency_cm-1": 203, "symmetry": "B2g", "relative_intensity": null, "raman_active": true, "kinetic_energy": "Ge 100%", "motion": "stretches Ge–Ge"}, {"frequency_cm-1": 203, "symmetry": "B1u (∥ c)", "relative_intensity": 2, "raman_active": false, "kinetic_energy": "Ge 85%", "motion": "stretches Au–Ge and Ge–Ge"}, {"frequency_cm-1": 204, "symmetry": "Ag", "relative_intensity": null, "raman_active": true, "kinetic_energy": "Ge 83%", "motion": "stretches Au–Ge and Ge–Ge"}, {"frequency_cm-1": 207, "symmetry": "B3g", "relative_intensity": null, "raman_active": true, "kinetic_energy": "Ge 99%", "motion": "stretches Ge–Ge"}, {"frequency_cm-1": 207, "symmetry": "B2u (∥ b)", "relative_intensity": 0, "raman_active": false, "kinetic_energy": "Ge 99%", "motion": "stretches Ge–Ge"}, {"frequency_cm-1": 263, "symmetry": "Ag", "relative_intensity": null, "raman_active": true, "kinetic_energy": "Ge 100%", "motion": "stretches Ge–Ge"}, {"frequency_cm-1": 264, "symmetry": "B1u (∥ c)", "relative_intensity": 0, "raman_active": false, "kinetic_energy": "Ge 99%", "motion": "stretches Ge–Ge"}]}, "structure": {"origin_choice": 2, "cell": {"a": 6.688, "b": 11.918, "c": 6.104}, "sites": [["K", "2a", 0.25, 0.25, 0.0761], ["K", "4e", 0.25, 0.0139, 0.6678], ["Au", "2b", 0.25, 0.75, 0.812], ["Ge", "4e", 0.25, 0.6346, 0.1744], ["Ge", "4f", 0.5462, 0.25, 0.5557]], "relaxed_in": "r²SCAN", "starting_structure": "a measured one from the Crystallography Open Database"}, "ground_state": {"method": "r²SCAN", "program": "dft", "energy_above_hull_meV_per_atom": 0, "magnetic_order": "none"}, "notes_on_the_results": {"notes": ["The Born charges, as means over directions and each element's atoms, are 1.17 for K, −0.14 for Au and −0.84 for Ge. A line's dipole needn't follow from the mean Born charges, since their principal values run from 0.83 to 1.73 for K, from −0.67 to 0.91 for Au and from −1.24 to −0.44 for Ge."]}, "run_times": {"this_property": ["r²SCAN DFPT Γ-point phonons, permittivity and Born charges with their ground state (16 atoms, 48 k-points, 224-point k-mesh for the density and further k-points of its own for the field's response): 5.7 min on 16 vCPUs (AMD EPYC)."]}}